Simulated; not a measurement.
{"formula": "Ba2Rh2Ge", "space_group": "C2/c", "property": "plasma frequency and Fermi velocity", "method": {"name": "r²SCAN", "program": "The DFT code and BoltzTraP2 26.3.1", "known_error": "In our tests on 28 metals, its plasma frequencies missed the measured ones by 13% in the median and were mostly too high, most of all in the magnets Fe and FeSn, at 1.7 and 2.6 times the measured."}, "notes": ["BoltzTraP2 interpolated the bands from 1738 irreducible k-points. The sums over the Fermi surface are at 300 K, without spin–orbit coupling. The plasma frequency is Drude's, unscreened. All electrons are taken to have one mean free path λ, which isn't calculated. Correlations that make electrons heavier are left out."], "values": {"plasma_frequency_eV": 2.56, "rms_fermi_velocity_1e5_m_per_s": 3.01, "resistivity_times_mean_free_path_1e-16_ohm_m2": 25.5, "lowest_plasma_frequency_eV": 1.8, "highest_plasma_frequency_eV": 3.18, "resistivity_times_mean_free_path_along_best_axis_1e-16_ohm_m2": 17.7, "resistivity_times_mean_free_path_along_worst_axis_1e-16_ohm_m2": 41.5}, "structure": {"cell": {"a": 10.53, "b": 6.186, "c": 7.899, "beta": 102.65}, "sites": [["Ba", "8f", 0.1503, 0.1257, 0.1499], ["Rh", "8f", 0.1177, 0.378, 0.5076], ["Ge", "4e", 0, 0.5885, 0.25]], "relaxed_in": "r²SCAN", "starting_structure": "a calculated one from the Alexandria database"}, "ground_state": {"method": "r²SCAN", "program": "dft", "energy_above_hull_meV_per_atom": 53, "magnetic_order": "none"}, "notes_on_the_results": {"notes": ["The plasma frequency is 3.18 eV at 12° from c, 2.51 at 12° from the normal to the bc plane and 1.80 along b, with a root mean square of 2.56. On their own k-mesh, these sums have 0.69 states per eV and atom at the Fermi level.", "The resistivity times λ is 17.7 × 10⁻¹⁶ Ω m² at 12° from c, 27.0 at 12° from the normal to the bc plane and 41.5 along b, with a harmonic mean of 25.5."]}, "run_times": {"this_property": ["r²SCAN single point with band energies, 8 runs (10 atoms, 192 k-points): from 12 s (bands at 88 k-points) to 51 s (bands at 608 k-points) on 16 vCPUs (Intel Xeon), summing to 4.2 min.", "BoltzTraP2, band interpolation and Boltzmann transport, 4 runs (10 atoms, 5 bands): from 2 s (88 irreducible k-points) to 13 s (1,738 irreducible k-points) on 4 vCPUs (AMD EPYC), summing to 20 s.", "Together these used 69 vCPU-minutes."]}}